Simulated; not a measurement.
{"formula": "YMg2ZrAu4", "space_group": "P4/mmm", "property": "phonon-limited electrical resistivity", "method": {"name": "Harmonic phonons and their coupling to the electrons by linear response in r²SCAN, without spin–orbit coupling, and then the Boltzmann equation, whose result our own script scales to the converged plasma energy", "program": "dft", "known_error": "In our tests it gave 0.35 to 1.6 times the measured resistivities of 37 compounds, and typically 0.85 times."}, "notes": ["The mesh of phonons stands for a supercell 12 Å wide. The electrons' smearing of 0.4 eV, with which the phonons were calculated, can hide a weak charge-density wave. For the sums over the Fermi surface, the phonons and their coupling were interpolated onto a much denser mesh.", "The resistivity that is given without an axis is the inverse of the conductivity's mean over directions, the mean free path is a mean too, and the plasma energy a root mean square.", "Spin–orbit coupling is left out, which may matter with Au.", "In our tests on 20 superconductors, λ in r²SCAN was typically 1.5 times the value inferred from experiment."], "caution": "Some of these results are doubtful; see the notes after them.", "structure": {"cell": {"a": 4.814, "c": 6.772}, "sites": [["Y", "1a", 0, 0, 0], ["Mg", "1b", 0, 0, 0.5], ["Mg", "1c", 0.5, 0.5, 0], ["Zr", "1d", 0.5, 0.5, 0.5], ["Au", "4i", 0, 0.5, 0.2679]], "relaxed_in": "r²SCAN", "starting_structure": "a calculated one from the Open Quantum Materials Database"}, "values": {"resistivity_300K_microohm_cm": 25, "resistivity_by_axis_300K_microohm_cm": {"a": 27, "c": 23}, "resistivity_rise_300K_percent_per_K": 0.34, "resistivity_77K_microohm_cm": 5.7, "resistivity_of_8nm_wire_along_best_of_three_axes_300K_microohm_cm": 29, "current_weighted_mean_free_path_300K_nm": 4.8, "drude_lifetime_300K_fs": 6.2, "electronic_thermal_conductivity_by_wiedemann_franz_300K_W_per_m_K": 29, "plasma_energy_eV": 5.6, "plasma_energy_by_axis_eV": {"a": 5.5, "c": 5.7}, "root_mean_square_fermi_speed_1e6_m_per_s": 0.67, "states_of_both_spins_at_fermi_level_per_eV_per_atom": 0.52, "electron_phonon_coupling_lambda": 0.69, "transport_electron_phonon_coupling": 0.69, "phonon_energy_below_which_half_of_the_transport_coupling_lies_meV": 5.8, "phonon_energy_below_which_half_of_the_resistivity_at_77K_lies_meV": 5.3}, "ground_state": {"method": "r²SCAN", "program": "dft", "energy_above_hull_meV_per_atom": 0, "magnetic_order": "none"}, "notes_on_the_results": {"notes": ["A separate calculation in PBEsol, with spin–orbit coupling, gave 38 μΩ cm at 300 K, so either value may be well off.", "In μΩ cm, the resistivity is 1207 times the transport coupling, λ_tr, over the square of the plasma energy in eV, times 0.99 for how fully 300 K excites the phonons, and times 0.96 for the rest: the current favours the states that scatter least, and the bands change within kT of the Fermi level. The rise with temperature and the value at 77 K are by Ziman's formula, which at 77 K lay 10 to 80% above the full Boltzmann equation in our tests.", "The wire is a square one along c, the best of three directions at right angles, whose walls scatter every electron diffusely. Wires in other directions may differ: in our two tests on cubic metals, they gave up to 7% more in NiAl, and about twice as much in ReO₃.", "The mean free path isn't scaled to the converged plasma energy, and its convergence with the mesh for the Fermi surface wasn't checked. With an eighth of the points on the mesh for the Fermi surface, the resistivity comes out 2% higher, and the wire's differs by 1%. The full mesh's density of states is within 3% of the converged one. The phonons' own mesh wasn't refined. At q = (0, 0, 0.5), q = (0.5, 0, 0.5) and q = (0.5, 0.5, 0.5) in the reciprocal axes of the cell that is given, where a distortion would double the primitive cell, the phonons are merely interpolated, so an instability there could be missed. Correcting the interpolated phonons on a finer mesh of k-points moves λ by an estimated 18%, so it is rougher than usual."]}, "run_times": {"this_property": ["r²SCAN single point, 2 runs (8 atoms): 10 s (64 k-points) and 16 s (500 k-points) on 4 vCPUs (Intel Xeon).", "r²SCAN relaxation (8 atoms, 256 k-points, 4 steps): 28 s on 4 vCPUs (Intel Xeon).", "r²SCAN DFPT electron–phonon coupling with its ground state, Boltzmann resistivity and Eliashberg equations (8 atoms, 216 k-points, 8-point q-mesh, 4,096-point fine k- and q-mesh): 26 min on 60 vCPUs (Intel Xeon).", "Together these used 26 vCPU-hours."]}}